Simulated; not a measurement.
{"material": "amorphous Si₀.₆Hf₀.₄O₁.₇₁N₀.₁₉ on Si₃Ge", "family": "amorphous insulators on silicon, germanium and other cubic channels", "design": {"channel": "Si3Ge", "host": "Si", "guest": "Hf", "share": 0.4, "nitrogen": 0.1}, "what": "one cell of amorphous Si₀.₆Hf₀.₄O₁.₇₁N₀.₁₉", "formula": "Hf15N8O64Si23", "method": "Quenched from the melt with the learned potential PET-MAD, which also gave the vibrations, and relaxed with its cell in r²SCAN (our DFT code). The gap with vibrations is from one snapshot, so its difference from the gap at rest is noisy. A gap is at Γ. It passes over one filled level for every 20 anions, and up to as many empty ones that are spread over fewer than ten atoms. The optical permittivity is from r²SCAN in VASP.", "check_against_measurements": {"summary": "This method failed its check, against internal photoemission from one group on 12 channels and photoemission from seven groups on silicon. Between channels, a change in the insulator's conduction edge over the channel's valence edge was 0.68 eV off (root mean square), where 0.5 was allowed and predicting no change gives 0.70. A change of insulator was 0.69 eV off for electrons, against 0.64, and 0.87 for holes, against 0.92. Without silica, both were about twice as far off as predicting no change. Against internal photoemission, the conduction edges of insulators other than silica lay 0.5 eV too low on silicon, on average, and 0.5 eV too high on germanium. Barriers for holes were 0.7 eV too high on average, and Al₂O₃'s and HfO₂'s on silicon 0.9 to 2.3 eV too high. Nine of the alloy channels weren't compared, SiGe among them. The channel's gap, which the barrier for electrons subtracts, is unchecked, as are the density, the permittivity and the bonds.", "properties": {}}, "caveats": ["By our own rule, a cell is partly crystallised if its cations' strongest Bragg peak is over half a perfect crystal's. Glassy ones have 0.15 to 0.4 of it, and some lie between.", "The hybrid's gaps of these glasses can miss those of real films by about 2 eV either way. Silica's is 9.9 eV against a measured 8.9 (Afanas'ev and Stesmans, 2000)."], "quench_ps": 13.8, "partly_crystallised": false, "density_g_cm3": 4.61, "optical_permittivity_zz": 2.852, "gap_ev": {"r2scan": 4.665, "hse06": 5.743, "dielectric_dependent_pbe0": 7.423, "dielectric_dependent_pbe0_with_vibrations": 7.279}, "cations": {"Hf": {"anions_around": 5.533, "median_bond_angstrom": 2.071}, "Si": {"anions_around": 4.0, "median_bond_angstrom": 1.623}}, "largest_force_left_ev_angstrom": 0.055, "structure_from_learned_potential": {"lattice_angstrom": [[11.753, 0.0, 0.0], [0.0, 11.753, 0.0], [0.0, 0.0, 11.753]], "sites_fractional": [["O", 0.746, 0.1291, 0.0938], ["Hf", 0.99, 0.7384, 0.3373], ["O", 0.1343, 0.5097, 0.1431], ["N", 0.2684, 0.8691, 0.8361], ["Hf", 0.7904, 0.1171, 0.4054], ["O", 0.472, 0.6149, 0.5521], ["Hf", 0.7012, 0.6596, 0.3323], ["O", 0.2053, 0.3353, 0.5934], ["O", 0.7725, 0.3737, 0.4841], ["Si", 0.4405, 0.5205, 0.4563], ["O", 0.5307, 0.5524, 0.9922], ["Si", 0.498, 0.666, 0.6763], ["O", 0.8221, 0.142, 0.7886], ["Si", 0.5179, 0.0959, 0.8442], ["O", 0.2869, 0.9575, 0.6465], ["O", 0.4232, 0.3938, 0.5145], ["O", 0.0202, 0.8927, 0.383], ["Si", 0.891, 0.6543, 0.5803], ["Hf", 0.833, 0.9058, 0.1585], ["O", 0.3735, 0.5016, 0.189], ["O", 0.0795, 0.3644, 0.301], ["Hf", 0.9122, 0.3869, 0.351], ["Hf", 0.3337, 0.0388, 0.4919], ["O", 0.3634, 0.1804, 0.5717], ["Si", 0.7224, 0.1809, 0.6963], ["O", 0.9529, 0.103, 0.4491], ["N", 0.2119, 0.2554, 0.8644], ["O", 0.6434, 0.7988, 0.4154], ["Hf", 0.1346, 0.495, 0.512], ["Si", 0.0754, 0.7276, 0.9279], ["O", 0.3821, 0.3359, 0.7243], ["O", 0.7867, 0.7232, 0.8445], ["O", 0.9273, 0.3954, 0.1588], ["O", 0.6219, 0.7262, 0.6888], ["O", 0.8177, 0.8877, 0.9869], ["Si", 0.1072, 0.0163, 0.1489], ["O", 0.536, 0.1161, 0.1737], ["Si", 0.4355, 0.5438, 0.8945], ["O", 0.5693, 0.2393, 0.3626], ["Si", 0.5207, 0.1224, 0.3113], ["O", 0.8456, 0.7546, 0.2416], ["Si", 0.1272, 0.2097, 0.9746], ["Si", 0.3481, 0.3128, 0.5951], ["N", 0.5559, 0.5213, 0.3642], ["O", 0.9552, 0.6975, 0.9894], ["O", 0.4161, 0.7732, 0.699], ["N", 0.7896, 0.5724, 0.6517], ["Si", 0.3719, 0.8961, 0.7378], ["Si", 0.3507, 0.3011, 0.853], ["O", 0.4288, 0.1925, 0.8871], ["O", 0.4894, 0.563, 0.7681], ["O", 0.2244, 0.5777, 0.6342], ["O", 0.7902, 0.5067, 0.3122], ["Si", 0.8797, 0.793, 0.9169], ["O", 0.1521, 0.0919, 0.0416], ["O", 0.9951, 0.9415, 0.1221], ["O", 0.2142, 0.9307, 0.1742], ["O", 0.471, 0.8776, 0.2953], ["O", 0.8691, 0.6717, 0.4449], ["O", 0.7414, 0.1314, 0.5707], ["N", 0.015, 0.5897, 0.6112], ["O", 0.1705, 0.0333, 0.4611], ["O", 0.4143, 0.8283, 0.0105], ["Hf", 0.7857, 0.2948, 0.1209], ["O", 0.111, 0.3022, 0.0725], ["O", 0.85, 0.7731, 0.6431], ["Hf", 0.8495, 0.4135, 0.6288], ["Si", 0.0536, 0.0295, 0.391], ["Si", 0.5508, 0.9002, 0.4059], ["N", 0.6059, 0.6774, 0.1893], ["O", 0.0916, 0.5939, 0.3797], ["O", 0.4647, 0.9841, 0.7846], ["O", 0.0929, 0.0833, 0.7002], ["O", 0.1179, 0.7871, 0.6443], ["O", 0.6443, 0.9266, 0.1276], ["Hf", 0.1347, 0.9226, 0.7371], ["Si", 0.1221, 0.6545, 0.6846], ["Si", 0.752, 0.699, 0.7142], ["Si", 0.8924, 0.241, 0.8535], ["O", 0.3922, 0.0992, 0.3449], ["O", 0.6097, 0.0289, 0.3748], ["O", 0.7347, 0.3186, 0.7031], ["O", 0.6459, 0.3837, 0.1687], ["N", 0.8069, 0.2584, 0.2981], ["O", 0.8307, 0.308, 0.9535], ["O", 0.3069, 0.5397, 0.4107], ["O", 0.1153, 0.7295, 0.2215], ["O", 0.0081, 0.8397, 0.8563], ["Si", 0.2097, 0.7971, 0.1487], ["Hf", 0.533, 0.5213, 0.1573], ["Hf", 0.1134, 0.2425, 0.7193], ["Si", 0.3109, 0.7754, 0.9371], ["O", 0.3762, 0.4195, 0.9182], ["O", 0.9879, 0.3919, 0.5108], ["O", 0.1129, 0.6458, 0.8239], ["O", 0.3229, 0.7287, 0.1939], ["N", 0.1852, 0.7618, 0.0117], ["O", 0.8158, 0.9989, 0.2922], ["Hf", 0.6599, 0.3789, 0.3553], ["Hf", 0.2399, 0.5824, 0.2526], ["O", 0.3437, 0.646, 0.9033], ["O", 0.0804, 0.0848, 0.2648], ["Hf", 0.509, 0.8122, 0.1499], ["O", 0.601, 0.1476, 0.7499], ["Si", 0.6273, 0.0603, 0.0861], ["Si", 0.068, 0.3932, 0.1652], ["O", 0.5818, 0.0562, 0.9582], ["O", 0.9584, 0.3195, 0.749], ["O", 0.4655, 0.9268, 0.5092], ["O", 0.0106, 0.184, 0.9014]]}, "structure_after_r2scan": {"lattice_angstrom": [[11.502, -0.133, 0.048], [-0.133, 11.626, 0.171], [0.048, 0.171, 12.015]], "sites_fractional": [["O", 0.7553, 0.1234, 0.104], ["Hf", 0.9837, 0.7302, 0.3319], ["O", 0.1428, 0.5079, 0.1349], ["N", 0.2625, 0.8667, 0.8379], ["Hf", 0.7943, 0.1132, 0.4059], ["O", 0.4722, 0.6234, 0.5527], ["Hf", 0.6965, 0.6612, 0.3306], ["O", 0.2115, 0.3388, 0.5971], ["O", 0.7799, 0.3869, 0.4825], ["Si", 0.4451, 0.5276, 0.4601], ["O", 0.5306, 0.5528, 0.9892], ["Si", 0.4956, 0.6729, 0.6746], ["O", 0.8169, 0.1439, 0.7884], ["Si", 0.5203, 0.0945, 0.8483], ["O", 0.2908, 0.9686, 0.6559], ["O", 0.4325, 0.3997, 0.52], ["O", 0.023, 0.8826, 0.3769], ["Si", 0.8876, 0.6621, 0.5807], ["Hf", 0.8284, 0.9135, 0.1586], ["O", 0.3777, 0.4928, 0.1981], ["O", 0.0877, 0.3576, 0.2902], ["Hf", 0.9242, 0.3955, 0.3536], ["Hf", 0.3366, 0.0374, 0.4946], ["O", 0.3693, 0.1829, 0.5652], ["Si", 0.7208, 0.181, 0.6921], ["O", 0.9586, 0.0941, 0.4449], ["N", 0.2088, 0.2557, 0.8599], ["O", 0.644, 0.8008, 0.4105], ["Hf", 0.1403, 0.4991, 0.5178], ["Si", 0.0685, 0.7219, 0.9282], ["O", 0.3908, 0.3289, 0.7238], ["O", 0.7802, 0.7284, 0.8425], ["O", 0.9296, 0.4006, 0.1561], ["O", 0.6205, 0.7391, 0.6852], ["O", 0.8115, 0.8855, 0.9912], ["Si", 0.1139, 0.0132, 0.1479], ["O", 0.5365, 0.1253, 0.1724], ["Si", 0.4359, 0.5446, 0.8914], ["O", 0.5658, 0.2446, 0.359], ["Si", 0.5186, 0.1263, 0.3078], ["O", 0.8427, 0.7578, 0.2384], ["Si", 0.1247, 0.2075, 0.9709], ["Si", 0.3553, 0.3128, 0.5972], ["N", 0.5625, 0.5281, 0.3702], ["O", 0.9446, 0.6912, 0.9892], ["O", 0.4087, 0.7755, 0.6987], ["N", 0.7849, 0.5777, 0.6553], ["Si", 0.3709, 0.8976, 0.7441], ["Si", 0.3525, 0.2973, 0.8501], ["O", 0.4265, 0.187, 0.8894], ["O", 0.4903, 0.5676, 0.767], ["O", 0.2241, 0.5808, 0.6425], ["O", 0.7994, 0.5146, 0.3088], ["Si", 0.8719, 0.7928, 0.921], ["O", 0.1584, 0.0927, 0.0413], ["O", 0.9955, 0.9428, 0.1214], ["O", 0.2189, 0.9225, 0.1666], ["O", 0.465, 0.8738, 0.2949], ["O", 0.8629, 0.6766, 0.4487], ["O", 0.7438, 0.1324, 0.57], ["N", 0.0124, 0.5924, 0.6083], ["O", 0.1725, 0.0204, 0.463], ["O", 0.4122, 0.8263, 0.0091], ["Hf", 0.7903, 0.2958, 0.1272], ["O", 0.1054, 0.3006, 0.0642], ["O", 0.8526, 0.7809, 0.6427], ["Hf", 0.8518, 0.4205, 0.6276], ["Si", 0.0586, 0.02, 0.3872], ["Si", 0.5475, 0.8989, 0.4005], ["N", 0.6021, 0.6776, 0.1868], ["O", 0.0785, 0.5749, 0.3765], ["O", 0.4701, 0.9754, 0.7997], ["O", 0.0883, 0.0885, 0.6993], ["O", 0.1161, 0.7908, 0.6501], ["O", 0.6371, 0.9295, 0.1308], ["Hf", 0.1301, 0.9257, 0.7393], ["Si", 0.1178, 0.6554, 0.6883], ["Si", 0.7503, 0.7049, 0.7144], ["Si", 0.8871, 0.2405, 0.8575], ["O", 0.3884, 0.0973, 0.3444], ["O", 0.6084, 0.0311, 0.3691], ["O", 0.7322, 0.3204, 0.6943], ["O", 0.652, 0.3874, 0.1716], ["N", 0.8131, 0.263, 0.3045], ["O", 0.8252, 0.3038, 0.9572], ["O", 0.307, 0.5428, 0.4161], ["O", 0.1155, 0.7186, 0.2233], ["O", 0.0051, 0.8403, 0.8605], ["Si", 0.2079, 0.7877, 0.1444], ["Hf", 0.5364, 0.5192, 0.1498], ["Hf", 0.1092, 0.2483, 0.7183], ["Si", 0.3077, 0.7724, 0.9373], ["O", 0.3783, 0.416, 0.9127], ["O", 0.9981, 0.3864, 0.5154], ["O", 0.1005, 0.6421, 0.8243], ["O", 0.3243, 0.7202, 0.189], ["N", 0.1798, 0.7523, 0.0121], ["O", 0.8185, 0.9974, 0.2945], ["Hf", 0.665, 0.3833, 0.3572], ["Hf", 0.2398, 0.5714, 0.2537], ["O", 0.3406, 0.6434, 0.9023], ["O", 0.0924, 0.0773, 0.2636], ["Hf", 0.4997, 0.8092, 0.1517], ["O", 0.5955, 0.1467, 0.7455], ["Si", 0.6274, 0.0645, 0.0889], ["Si", 0.072, 0.3897, 0.1581], ["O", 0.5914, 0.0677, 0.9607], ["O", 0.9554, 0.3254, 0.7555], ["O", 0.4644, 0.9215, 0.5052], ["O", 0.0044, 0.1777, 0.9039]]}, "run_times": ["r²SCAN and HSE06 on the channel's crystal in our DFT code (8 atoms): 120 s on 16 vCPUs (Intel Xeon).", "melt, quench and vibrations of the glass with PET-MAD, 6 runs (110 atoms): 2,284 to 2,902 s each on 4 vCPUs (AMD EPYC).", "r²SCAN relaxation of the glass in our DFT code, 6 runs (110 atoms): 137 to 365 s each on 16 vCPUs (AMD EPYC, Intel Xeon).", "levels of the glass in our DFT code, once with HSE06 and twice with dielectric-dependent PBE0, 6 runs (110 atoms): 372 to 637 s each on 16 vCPUs (AMD EPYC, Intel Xeon).", "melt and quench of the insulator on the channel with PET-MAD, 10 runs (228 atoms): 1,138 to 1,678 s each on 16 vCPUs (AMD EPYC).", "r²SCAN relaxation of the stack in our DFT code, 10 runs (228 atoms): 170 to 402 s each on 16 vCPUs (AMD EPYC, Intel Xeon)."]}